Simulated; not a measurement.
{"formula": "CsFeScTe3", "space_group": "P2_1/m", "property": "relaxed structure and formation energy", "method": {"name": "r²SCAN+rVV10", "program": "dft"}, "notes": ["A learned potential took the relaxation's first steps, and DFT finished it. No distortion of lower symmetry was looked for, except any that an order of spins or orbitals brings, so the crystal may be unstable against one.", "The values with spin–orbit coupling rest on a further run, with no atom moved and the spins started along c. All the others leave it out.", "The hull is built from a list of measured and predicted phases of these elements, in the same method. Most of those were relaxed by a learned potential and then loosely by DFT, which in a few left the potential's cell as it was.", "In our tests the cohesive energies of 22 transition metals missed by 0.4 eV per atom on average, and a compound carries its elements' errors in proportion.", "A label such as Te1 counts that element's sites, in the structure's order.", "Our list of phases has no other structure of this formula, so none was compared.", "Its gap is called direct or indirect in the zone of the magnetic cell, which is twice as large as the crystal's primitive cell and folds its bands.", "r²SCAN's large moments can open a gap in a chalcogenide or pnictide of Fe, Co or Ni that is really a metal, as FeSe is, though a real gap may also be over twice as wide.", "r²SCAN+rVV10 can choose the wrong magnetic order, or give one to a crystal that really has none.", "r²SCAN puts the magnetic metals Cr, Fe and Co too low in energy beside many of their compounds, so this crystal's energy above the hull may be too high."], "caution": "Some of these results are doubtful; see the notes after them.", "structure": {"cell": {"a": 10.201, "b": 4.189, "c": 10.547, "beta": 113.76}, "sites": [["Cs", "2e", 0.2124, 0.25, 0.2385], ["Fe", "2e", 0.0658, 0.25, 0.5817], ["Sc", "2e", 0.6643, 0.25, 0.1404], ["Te", "2e", 0.1276, 0.25, 0.8494], ["Te", "2e", 0.5267, 0.25, 0.8432], ["Te", "2e", 0.7839, 0.25, 0.4536]], "relaxed_in": "r²SCAN+rVV10", "before_relaxation": {"source": "a calculated one from the Open Quantum Materials Database", "space_group": "P2_1/m", "cell": {"a": 10.039, "b": 4.203, "c": 10.795, "beta": 114.75}, "sites": [["Cs", "2e", 0.2146, 0.25, 0.2414], ["Fe", "2e", 0.0679, 0.25, 0.5792], ["Sc", "2e", 0.6658, 0.25, 0.1445], ["Te", "2e", 0.124, 0.25, 0.8409], ["Te", "2e", 0.5328, 0.25, 0.8492], ["Te", "2e", 0.7813, 0.25, 0.452]]}}, "values": {"formation_energy_eV_per_atom": -1.025, "energy_above_hull_meV_per_atom": 24, "cohesive_energy_eV_per_atom": 3.93, "band_gap_eV": 0.13, "gap_is_direct": false, "least_direct_gap_eV": 0.15, "density_g_per_cm3": 4.96, "volume_Å3_per_atom": 34.38, "magnetic_order": "antiferromagnetic", "kind_of_order_is_decided_in_this_method": false, "net_moment_μB_per_formula_unit": 0.0, "formation_energy_with_spin_orbit_eV_per_atom": -1.019, "band_gap_with_spin_orbit_eV": 0.14, "dimensions_of_bonding": 3, "is_polar": false, "nearest_neighbours_Å": {"Fe–Te": 2.63, "Sc–Te": 2.87, "Cs–Te": 3.75}, "neighbours": {"Cs": "7 Te at 3.75 to 3.85 Å", "Fe": "4 Te (1 at 2.63, 1 at 2.64 and 2 at 2.71 Å) and 2 Fe at 2.70 Å [FeTe₄ tetrahedron, angles 101 to 119°]", "Sc": "6 Te at 2.87 to 3.03 Å [ScTe₆ octahedron, angles 85 to 94°]", "Te1": "1 Fe at 2.63 Å, 2 Sc at 2.95 Å and 3 Cs (2 at 3.83 and 1 at 3.84 Å)", "Te2": "3 Sc (1 at 2.87 and 2 at 2.91 Å) and 2 Cs at 3.75 Å", "Te3": "3 Fe (1 at 2.64 and 2 at 2.71 Å), 1 Sc at 3.03 Å and 2 Cs at 3.85 Å"}, "shortest_distances_of_other_pairs_Å": {"Fe–Sc": 3.75}, "lowest_mixture_of_other_formulas": [{"formula": "CsFe2Te3", "space_group": "Cmcm", "share_of_atoms": 0.4, "formation_energy_eV_per_atom": -0.516, "structure_is_from": "the Materials Project"}, {"formula": "CsSc3Te5", "space_group": "Pnma", "share_of_atoms": 0.3, "formation_energy_eV_per_atom": -1.49, "structure_is_by_analogy": true}, {"formula": "CsScTe2", "space_group": "P6_3/mmc", "share_of_atoms": 0.267, "formation_energy_eV_per_atom": -1.485, "structure_is_from": "Alexandria"}, {"formula": "Fe", "share_of_atoms": 0.033}], "energy_above_that_mixture_meV_per_atom": 24}, "notes_on_the_results": {"notes": ["Its opposed spins lie so far apart that its lead over parallel ones probably comes from another filling of the orbitals, and not from their coupling, so the kind of order isn't decided.", "Through its 4 Te, Fe shares edges with 2 Fe and 2 Sc, and corners with 2 Fe (Fe–Te–Fe 101°) and 1 Sc. Through its 6 Te, Sc shares edges with 2 Fe and 4 Sc, and a corner with 1 Fe. That count leaves out Cs.", "The formation energy is relative to bcc Cs, ferromagnetic bcc Fe, hcp Sc (ferromagnetic in r²SCAN+rVV10, unlike the real metal; the moments lower that metal by about 40 meV per Sc atom) and trigonal Te.", "Spin–orbit coupling changes the gap by at most a third, and on average narrows the direct gaps by under a third of the least one, so the bands are taken not to be inverted by it. Its band edges weren't searched for again with spin–orbit coupling, so its gap with that may be too wide."], "on_the_method": {"known_error": "On compounds with a large volume per atom in our tests, it missed measured formation enthalpies by 0.06 eV per atom and volumes by 1.7% on average. Its competing phases and elements may have used any of our builds. Put on one zero, their energies agreed within 0.13 meV per atom in nine of ten, but about one magnetic run in fifty ended in another state."}}, "run_times": {"relaxation_and_ground_state": ["The learned potential PET-OMat, first guess at the structure, which DFT may not use (12 atoms): 8 s on 4 vCPUs (AMD EPYC).", "r²SCAN+rVV10 single point (12 atoms, 24 k-points, spin-polarised): 30 s on 4 vCPUs (Intel Xeon).", "r²SCAN+rVV10 single point, 16 runs: from 13 s (12 atoms, 120 k-points, light settings) to 3.0 min (24 atoms, 120 k-points, spin-polarised) on 16 vCPUs (Intel Xeon), summing to 14 min.", "r²SCAN+rVV10 relaxation, 2 runs (spin-polarised): 35 s (12 atoms, 100 k-points, 5 steps) and 66 s (24 atoms, 24 k-points, 6 steps) on 16 vCPUs (Intel Xeon).", "r²SCAN+rVV10 single point with band energies, 3 runs (24 atoms, spin-polarised): from 35 s (16 k-points, bands at 12 k-points) to 2.7 min (120 k-points, bands at 65 k-points) on 16 vCPUs (Intel Xeon), summing to 5.2 min.", "r²SCAN+rVV10+SOC single point with band energies (24 atoms, 16 k-points, bands at 12 k-points): 98 s on 16 vCPUs (Intel Xeon).", "Together these used 6.0 vCPU-hours."]}}